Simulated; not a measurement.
{"formula": "TbCrTeO6", "space_group": "P-31c", "property": "effective masses", "method": {"name": "r²SCAN+U without spin–orbit coupling or phonons, as the bare bands' conductivity masses, averaged over each edge's carriers at 300 K", "program": "Our DFT code and BoltzTraP2 26.3.1"}, "notes": ["A carrier's mass is the harmonic mean over directions.", "The distance to the next band is the least at one k-point, among the states within 0.1 eV of the edge.", "The masses are averaged over magnetic domains.", "Real 4f levels, which are left out, can lie within the gap, and then take the place of a band edge.", "The moments are held in their order, which a real crystal may have lost at 300 K. Another order, even of nearly the same energy, can halve or double a heavy mass.", "These masses can depend strongly on the U, and with the same U two codes differed by a quarter in one of our tests. Real carriers in such a crystal may hop as small polarons, which are left out.", "The remaining notes are on the crystal's structure and ground state.", "Tb is calculated as trivalent, with its 4f electrons held in the core, so their moment and levels are left out. Its PAW file is pslibrary's, regenerated with an added f projector that was set by agreement with VASP.", "Tb's filled 4f level can really lie above the anions' bands, and narrow the gap greatly.", "In our tests on oxides, the gap in r²SCAN with a U missed measured ones by 0.5 eV on average, and was about as often too wide as too narrow.", "The ground state's values with spin–orbit coupling are our DFT code's without it, plus the changes that VASP finds in r²SCAN+U, since our DFT code can't add it with our PAW files that hold 4f electrons in the core.", "r²SCAN+U can choose the wrong magnetic order, or give one to a crystal that really has none."], "caution": "Some of these results are doubtful; see the notes after them.", "values": {"electron_mass_mₑ": 0.94, "electron_masses_by_direction_mₑ": {"in the ab plane": 0.88, "along c": 1.1}, "electron_density_of_states_mass_mₑ": 0.92, "effective_density_of_conduction_states_at_300_K_per_cm3": 2.2e+19, "distance_to_the_next_conduction_band_of_its_spin_eV": 0.0, "hole_mass_mₑ": 4.6, "hole_masses_by_direction_mₑ": {"in the ab plane": 4.2, "along c": 6.0}, "hole_density_of_states_mass_mₑ": 5.6, "effective_density_of_valence_states_at_300_K_per_cm3": 3.3e+20, "distance_to_the_next_valence_band_of_its_spin_eV": 0.0}, "structure": {"cell": {"a": 5.125, "c": 9.782}, "sites": [["Tb", "2b", 0, 0, 0], ["Cr", "2c", "1/3", "2/3", 0.25], ["Te", "2d", "2/3", "1/3", 0.25], ["O", "12i", 0.009, 0.3665, 0.6407]], "relaxed_in": "r²SCAN+U (U = 1 eV on Cr)", "starting_structure": "a calculated one from the Materials Project"}, "ground_state": {"method": "r²SCAN+U", "program": "our DFT code", "energy_above_hull_meV_per_atom": 0, "magnetic_order_without_4f_moments": "antiferromagnetic"}, "notes_on_the_results": {"notes": ["The magnetic cell is twice as large as the crystal's primitive cell. That folds the bands, so the next band can be the same one, brought from another wavevector.", "The remaining notes are on the crystal's structure and ground state.", "Learned potentials relaxed some other structures of this formula and put them higher, and DFT didn't calculate them, so one may still be lower."], "on_the_method": {"known_error": "We have no test on magnets or on bands as narrow as its holes', whose masses depend strongly on the functional and the U, and whose real carriers often hop as small polarons."}}, "run_times": {"this_property": ["Our DFT code, r²SCAN+U single point with band energies, 5 runs (36 atoms, 128 k-points, spin-polarised): from 76 s (bands at 46 k-points) to 3.1 min (bands at 320 k-points) on 16 vCPUs (AMD EPYC), summing to 12 min.", "BoltzTraP2, band interpolation and Boltzmann transport (36 atoms, 20 bands, 388 irreducible k-points): 12 s on 4 vCPUs (AMD EPYC).", "Together these used 3.1 vCPU-hours."]}}